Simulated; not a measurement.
{"formula": "KScSiS4", "space_group": "P2_1", "property": "relaxed structure and formation energy", "method": {"name": "r²SCAN", "program": "dft", "known_error": "On compounds other than oxides and halides in our tests, it missed measured formation enthalpies by 0.06 eV per atom and volumes by 1.6% on average. Its competing phases and elements may have used any of our builds. Put on one zero, their energies agreed within 0.13 meV per atom in nine of ten, but about one magnetic run in fifty ended in another state."}, "notes": ["A learned potential took the relaxation's first steps, and DFT finished it. No distortion of lower symmetry was looked for, except any that an order of spins or orbitals brings, so the crystal may be unstable against one.", "The hull is built from a list of measured and predicted phases of these elements, in the same method. Most of those were relaxed by a learned potential and then loosely by DFT, which in a few left the potential's cell as it was.", "In our tests the cohesive energies of 22 transition metals missed by 0.4 eV per atom on average, and a compound carries its elements' errors in proportion.", "A label such as S1 counts that element's sites, in the structure's order.", "Our list of phases has no other structure of this formula, so none was compared.", "The gap in r²SCAN is typically 20 to 30% too narrow, by our tests."], "structure": {"cell": {"a": 6.176, "b": 6.502, "c": 8.534, "beta": 107.76}, "sites": [["K", "2a", 0.2395, 0, 0.4382], ["Sc", "2a", 0.2695, 0.9819, 0.9518], ["Si", "2a", 0.2764, 0.5179, 0.1667], ["S", "2a", 0.0589, 0.5787, 0.9281], ["S", "2a", 0.0733, 0.5149, 0.3235], ["S", "2a", 0.4751, 0.2535, 0.7896], ["S", "2a", 0.4865, 0.253, 0.1901]], "relaxed_in": "r²SCAN", "before_relaxation": {"source": "a calculated one from the Open Quantum Materials Database", "space_group": "P2_1", "cell": {"a": 6.187, "b": 6.491, "c": 8.593, "beta": 107.75}, "sites": [["K", "2a", 0.2334, 0, 0.4359], ["Sc", "2a", 0.2695, 0.9793, 0.9526], ["Si", "2a", 0.2767, 0.5159, 0.1668], ["S", "2a", 0.0593, 0.5826, 0.9294], ["S", "2a", 0.0723, 0.5131, 0.3227], ["S", "2a", 0.4722, 0.2518, 0.7896], ["S", "2a", 0.4868, 0.2487, 0.1897]]}}, "values": {"formation_energy_eV_per_atom": -1.513, "energy_above_hull_meV_per_atom": 21, "cohesive_energy_eV_per_atom": 4.57, "band_gap_eV": 2.59, "gap_is_direct": false, "least_direct_gap_eV": 2.62, "density_g_per_cm3": 2.45, "volume_Å3_per_atom": 23.31, "magnetic_order": "none", "dimensions_of_bonding": 3, "is_polar": true, "nearest_neighbours_Å": {"Si–S": 2.09, "Sc–S": 2.61, "K–S": 3.15}, "neighbours": {"K": "8 S at 3.15 to 3.55 Å [1 more S at 4.11 Å]", "Sc": "7 S at 2.61 to 2.91 Å", "Si": "4 S at 2.09 to 2.13 Å [SiS₄ tetrahedron, angles 100 to 116°]", "S1": "1 Si at 2.11 Å, 2 Sc at 2.61 and 2.91 Å and 1 K at 3.15 Å", "S2": "1 Si at 2.09 Å, 1 Sc at 2.65 Å (Si–S–Sc 85°) and 3 K (1 at 3.21, 1 at 3.37 and 1 at 3.55 Å)", "S3 and S4": "1 Si at 2.12 to 2.13 Å, 2 Sc at 2.66 to 2.78 Å and 2 K at 3.34 to 3.50 Å"}, "shortest_distances_of_other_pairs_Å": {"Sc–Si": 3.22, "K–Si": 3.76}, "lowest_mixture_of_other_formulas": [{"formula": "K2Si2S5", "space_group": "C2/c", "share_of_atoms": 0.643, "formation_energy_eV_per_atom": -1.166, "structure_is_from": "OQMD"}, {"formula": "Sc2S3", "space_group": "Fddd", "share_of_atoms": 0.357, "formation_energy_eV_per_atom": -2.197, "structure_is_from": "the Materials Project"}], "energy_above_that_mixture_meV_per_atom": 21}, "notes_on_the_results": {"notes": ["Through its 7 S, Sc shares edges with 2 Sc and 3 Si, and corners with 2 Sc and 1 Si. Through its 4 S, Si shares edges with 3 Sc, and a corner with 1 Sc. That count leaves out K.", "The formation energy is relative to bcc K, hcp Sc (ferromagnetic in r²SCAN, unlike the real metal; the moments lower that metal by about 40 meV per Sc atom), diamond Si and orthorhombic S₈.", "No moments survive from a start with parallel spins.", "The band gap is indirect, from a point near k = (0.33, 0, −0.6) to the zone-boundary point k = (0.5, 0, −0.5). At their nearest, the two edges' k-points lie 0.22 Å⁻¹ apart. The least direct gap lies at the zone-boundary point k = (0.5, 0, −0.5). Here k is in the reciprocal axes of the conventional cell."]}, "run_times": {"relaxation_and_ground_state": ["The learned potential PET-MAD, first guess at the structure, which DFT may not use (14 atoms): 9 s on 4 vCPUs (AMD EPYC).", "r²SCAN single point, 2 runs (14 atoms): 23 s (30 k-points, spin-polarised) and 49 s (120 k-points) on 4 vCPUs (Intel Xeon).", "r²SCAN relaxation (14 atoms, 30 k-points, 6 steps): 12 s on 16 vCPUs (Intel Xeon).", "r²SCAN single point with band energies (14 atoms, 30 k-points, bands at 77 k-points): 13 s on 16 vCPUs (Intel Xeon).", "r²SCAN single point with band energies, 2 runs (14 atoms, 30 k-points): 27 s (bands at 31 k-points) and 32 s (bands at 20 k-points) on 4 vCPUs (Intel Xeon).", "Together these used 16 vCPU-minutes."]}}